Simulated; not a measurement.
{"formula": "Na2MoO4", "space_group": "Fd-3m", "property": "the cohesive energy, and the share of it that comes from correlation", "method": {"name": "AFQMC on cohesion, starting from the crystal as relaxed in r²SCAN", "program": "Our DFT code; VASP 6.6.1", "as_run": ["Our DFT code calculated the energy by auxiliary-field quantum Monte Carlo (AFQMC) for the structure that r²SCAN relaxed, in a supercell of 14 atoms at one k-point, with a basis made from PBEsol's orbitals. VASP carried it to the infinite crystal by the random-phase approximation (RPA) on Hartree–Fock orbitals."], "by_quantity": ["cohesive energy: AFQMC"], "in_general": "Auxiliary-field quantum Monte Carlo (AFQMC), without a constraint, in a supercell of up to 168 electrons, carried to the infinite crystal by Hartree–Fock and the random-phase approximation (RPA). It leaves out vibrations and spin–orbit coupling. Our DFT code does the random walk, with harder atomic datasets than a ground state's, at their own cutoff. VASP gives Hartree–Fock and the RPA. Our own scripts choose the supercells, extrapolate in the basis and the k-mesh, and add the parts.", "caveats": ["The error is judged from tests against measurements, the walk's noise and the supercell's shape."]}, "notes": ["Our DFT code calculated the energy by auxiliary-field quantum Monte Carlo (AFQMC) for the structure that r²SCAN relaxed, in a supercell of 14 atoms at one k-point, with a basis made from PBEsol's orbitals. VASP carried it to the infinite crystal by the random-phase approximation (RPA) on Hartree–Fock orbitals.", "The error is judged from tests against measurements, the walk's noise and the supercell's shape. Much of it cancels between two forms of one formula, whose corrections have differed by about 0.02 eV per atom in our runs. The walk had 286 orbitals, and was carried to a complete basis by walking with more for each electron in the same cell. The last part of that way is by a rule that we fitted on smaller crystals and free atoms. It adds 0.38 eV per atom to the crystal's energy, which the free atoms' calculated part largely cancels."], "caution": "Some of these results are doubtful; see the notes after them.", "values": {"cohesive_energy_by_AFQMC_in_eV_per_atom": 4.96, "correction_by_AFQMC_to_the_cohesive_energy_in_eV_per_atom": -0.01, "share_of_the_cohesive_energy_that_comes_from_correlation_in_%": 51}, "structure": {"origin_choice": 2, "cell": {"a": 9.067}, "sites": [["Na", "16c", 0, 0, 0], ["Mo", "8b", 0.375, 0.375, 0.375], ["O", "32e", 0.2621, 0.2621, 0.2621]], "relaxed_in": "r²SCAN", "starting_structure": "a measured one from the Crystallography Open Database"}, "notes_on_the_results": {"notes": ["Cohesive energy by AFQMC: 4.96 ± 0.10 eV per atom, from free atoms that are calculated in the same way, without zero-point motion.", "r²SCAN itself gives 4.97 eV per atom, so the correction by AFQMC is −0.01 ± 0.10.", "That correction is no more than its error, so it doesn't settle whether the two methods disagree.", "On the same structure, Hartree–Fock gives 2.46 eV per atom, and with the RPA's correlation on its orbitals it gives 4.32. The walk adds 0.64 to that, since the RPA overstates the free atoms' correlation more than the crystal's. So correlation gives 51 ± 1% of the cohesive energy."], "on_the_method": {"uncertainty_of_the_calculation": {"cohesive energy": "0.1 eV per atom"}}}, "run_times": {"this_calculation": ["Our DFT code, PBEsol ground state (14 atoms, 3×3×3 k-mesh): 6 s on 4 vCPUs (Intel Xeon).", "Our DFT code, free-projection AFQMC energy with its PBEsol orbitals (14 atoms, 1 k-point, 88 correlated electrons, 286 orbitals, statistical error of 1.6 meV per atom): 34 min on 32 vCPUs (Intel Xeon).", "Our DFT code, free-projection AFQMC energy with its PBEsol orbitals (14 atoms, 1 k-point, 88 correlated electrons, 528 orbitals, statistical error of 1.9 meV per atom): 94 min on 60 vCPUs (AMD EPYC)."]}}